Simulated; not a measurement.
{"formula": "MgZrRh2", "space_group": "Fm-3m", "property": "optical response and colour of a metal", "method": {"name": "r²SCAN", "program": "dft", "known_error": "In our tests on 21 metals, its reflectance near 633 nm missed the measured one by 4 percentage points in the median, but by 19 to 28 in copper, TiN and AuAl₂, and in an earlier test by 38 in VN."}, "notes": ["The spectrum is that of independent particles, without local fields or spin–orbit coupling. The free electrons' damping isn't calculated, but taken as 0.1 eV. The transitions between bands are smeared by 0.1 eV, and their lifetimes, which would smooth peaks and dips, are left out.", "A reflectance is a flat surface's at normal incidence, and the colour is that of its mirror reflection in daylight. They and ε are means over polarisations. The film is free-standing and has that mean ε, and the sunlight is AM1.5G. The sphere is far smaller than the wavelength, and a value for a range is a mean over photon energy. The dip is the lowest clear local minimum from 390 to 750 nm, and its place is only rough.", "The lowest plasmon is taken as the first energy at which ε₁ rises through zero with an ε₂ under 2, or under 5 if that zero is sharp. The strongest peak of energy loss can lie far higher. Over 8 eV ε₁ often grazes zero, so the plasmon can be many eV wide, and another zero could have counted. Its energy hasn't been tested against measurement."], "structure": {"cell": {"a": 6.367}, "sites": [["Mg", "4a", 0, 0, 0], ["Zr", "4b", 0.5, 0.5, 0.5], ["Rh", "8c", 0.25, 0.25, 0.25]], "relaxed_in": "r²SCAN", "starting_structure": "a calculated one from the Open Quantum Materials Database"}, "values": {"unscreened_plasma_energy_of_free_electrons_eV": 3.46, "lowest_plasmon_eV": 13.65, "interband_onset_eV": null, "reflectance_percent": {"450 nm": 44, "550 nm": 46, "633 nm": 37, "650 nm": 44}, "permittivity_at_633_nm": {"ε1": 0.55, "ε2": 7.8}, "dip_in_reflectance": {"wavelength_nm": 620, "reflectance_percent": 33}, "interband_ε2": {"0.5 eV": 76, "0.75 eV": 66, "1 eV": 60, "1.25 eV": 37, "1.5 eV": 20, "2 eV": 7.8, "3 eV": 11, "5 eV": 12}, "colour_CIELAB": {"L*": 72, "a*": -9, "b*": -1, "C*": 9}, "sunlight_absorbed_by_an_opaque_piece_percent": 42, "daylight_through_a_10_nm_film_percent": 32, "absorption_of_a_small_sphere_in_water_um2_per_um3": {"400 to 700 nm": 17, "700 to 1350 nm": 5.2}, "mean_interband_ε2_from_800_to_2500_nm": 52}, "ground_state": {"method": "r²SCAN", "program": "dft", "energy_above_hull_meV_per_atom": 0, "magnetic_order": "none"}, "notes_on_the_results": {"notes": ["The mean ε₁ first rises through zero at 0.41 eV, but with an ε₂ of 90 that is too damped to count as a plasmon. The lowest zero that is sharp, or has little loss, is the plasmon at 13.65 eV.", "Up to 8 eV, the mean ε₂ of the transitions between bands has local peaks of 77 at 0.5 eV, 16 at 2.4 eV and 18 at 3.8 eV. It is already over 1 at 0.3 eV, the lowest energy that is looked at, so no onset is given. A clear window, in which it stays under 1 just above the plasmon, is looked for only where the plasmon lies under 5 eV.", "Between 0.5 and 5 eV, a small sphere of it in water absorbs with its most prominent peak at 1.91 eV, where its cross-section for each volume is 24 μm² per μm³ and ε is −1.6 + 8.3i. By 5 eV that cross-section has risen further, to 45. The sphere's plasmon needs ε₁ near −3.5 and a small ε₂."]}, "run_times": {"this_property": ["r²SCAN single point with independent-particle optics (4 atoms, 1,024 k-points, 65 bands, k·p interpolation between the k-points): 22 s on 4 vCPUs (AMD EPYC)."]}}